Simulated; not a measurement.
{"formula": "V2SiO4", "space_group": "Pnma", "property": "surface energy and band edges", "of": {"face": "(0 1 0)", "termination": "half a plane of V, with O at 0.23 Å beneath it as cut"}, "method": {"name": "r²SCAN+U (U = 1 eV on V) on a slab, with HSE06 for the band edges that are marked so", "program": "dft", "known_error": "Magnets with a gap are untested, and on ten faces of other crystals ionisation energies were on average 0.8 eV too low in r²SCAN and 0.4 eV off in HSE06, and up to 1.7 and 1.1 too low. No slab in those tests had a U."}, "notes": ["The slab was started in the crystal's magnetic order, and no other was tried at the face.", "The band edges are the crystal's own, and leave out the face's states in the gap.", "The moments are sizes, for each element's outermost atoms, however deep those lie. Each is within a sphere whose radius is about 0.4 of its atom's shortest bond, so a change in that bond at the face changes the value by that alone.", "The cut leaves half of one plane on each side, and a face that ends in a whole plane can have very different values.", "The cut breaks 19.6 V–O (2.14 to 2.17 Å) bonds per nm², for the two new faces together.", "With a U, the d or f electrons at a face may have several states, and no other was sought.", "The slab is bare and stoichiometric. A learned potential (PET-OMat) chose its cut and starting positions, from which r²SCAN+U relaxed it, with its middle held. A reconstruction may have been missed.", "The remaining notes are on the crystal's structure and ground state.", "A non-collinear magnetic order, of which none was calculated, may be lower.", "In our tests on oxides, the gap in r²SCAN with a U missed measured ones by 0.5 eV on average, and was about as often too wide as too narrow.", "r²SCAN+U can choose the wrong magnetic order, or give one to a crystal that really has none."], "caution": "The crystal's structure or ground state is in some doubt; see the notes after the results.", "values": {"surface_energy_J_per_m2": 1.61, "ionisation_energy_eV": 3.73, "electron_affinity_eV": 1.59, "ionisation_energy_hse06_eV": 4.19, "electron_affinity_hse06_eV": 1.18, "gap_at_face_eV": 0.81, "empty_surface_states_below_conduction_bottom_eV": 1.33, "tensile_surface_stress_averaged_over_directions_N_per_m": 1.9, "outer_atoms_move_out_from_slab_middle_A": {"V": -0.38}, "moment_within_spheres_of_topmost_atoms_μB": {"V": 2.05}, "their_moment_within_spheres_in_the_crystal_μB": {"V": 2.24}}, "structure": {"cell": {"a": 10.484, "b": 6.076, "c": 4.862}, "sites": [["V", "4a", 0, 0, 0], ["V", "4c", 0.2274, 0.25, 0.494], ["Si", "4c", 0.4053, 0.25, 0.9281], ["O", "4c", 0.05, 0.25, 0.7066], ["O", "4c", 0.405, 0.25, 0.2605], ["O", "8d", 0.1614, 0.5362, 0.2786]], "relaxed_in": "r²SCAN+U (U = 1 eV on V)", "starting_structure": "a calculated one from the Alexandria database", "slab": {"atoms": 84, "thickness_A": 18.2, "surface_cell": {"a": 4.86, "b": 10.48, "gamma": 90.0}}}, "ground_state": {"method": "r²SCAN+U", "program": "dft", "energy_above_hull_meV_per_atom": 27, "magnetic_order": "antiferromagnetic", "kind_of_order_is_decided_in_this_method": false}, "notes_on_the_results": {"notes": ["The remaining notes are on the crystal's structure and ground state.", "The crystal lies 27 meV per atom above another structure of this formula, one from the Materials Project in space group Fd-3m.", "The magnetic order is undecided, since the lowest states are too close to rank with confidence.", "In its magnetic order, a distortion shifts atoms by up to 0.04 Å, which is averaged out in the structure that is given."]}, "run_times": {"this_property": ["The learned potential PET-OMat, first guess at the structure, which DFT may not use (28 atoms): 9 s on 4 vCPUs (Intel Xeon).", "The learned potential PET-OMat, screening and relaxations of candidate slabs, 4 runs: from 97 s (at most 96 atoms, 1 face) to 6.8 min (at most 96 atoms, 9 faces) on 16 vCPUs (AMD EPYC), summing to 16 min.", "r²SCAN+U relaxation in a fixed cell, 9 runs (spin-polarised, cell with vacuum): from 26 s (28 atoms, 12 k-points, 4 steps) to 6.5 min (84 atoms, 24 k-points, 8 steps) on 16 vCPUs (AMD EPYC), summing to 24 min.", "r²SCAN+U single point, 19 runs (spin-polarised): from 17 s (28 atoms, 40 k-points) to 13 min (84 atoms, 72 k-points, cell with vacuum) on 16 vCPUs (AMD EPYC), summing to 45 min.", "r²SCAN+U single point (28 atoms, 6 k-points, spin-polarised, cell with vacuum): 37 s on 4 vCPUs (AMD EPYC).", "r²SCAN+U single point with band energies, 5 runs (spin-polarised): from 14 s (28 atoms, 30 k-points, bands at 1 k-point) to 7.0 min (84 atoms, 60 k-points, bands at 18 k-points, cell with vacuum) on 16 vCPUs (AMD EPYC), summing to 17 min.", "HSE06 single point with band energies (28 atoms, 30 k-points, bands at 3 k-points, spin-polarised): 1.7 min on 16 vCPUs (AMD EPYC).", "HSE06 single point, 4 runs (spin-polarised, cell with vacuum): from 88 s (28 atoms, 6 k-points) to 8.9 min (56 atoms, 10 k-points) on 16 vCPUs (AMD EPYC), summing to 25 min.", "Together these used 34 vCPU-hours.", "These runs were for 5 cuts of its faces together."]}}